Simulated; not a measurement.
{"formula": "MnFeRhGa", "space_group": "P-4m2", "property": "magnetic ground state among collinear orders", "method": {"name": "r²SCAN", "program": "dft", "known_error": "On metals of V to Ni other than oxides and halides in our tests, it told rightly whether a magnet has a net moment or is an antiferromagnet in 82 of 96, made strong magnets' net moments 14% too large on average, and gave moments to 13 of 22 that have no magnetic order. Its competing phases and elements may have used any of our builds. Put on one zero, their energies agreed within 0.13 meV per atom in nine of ten, but about one magnetic run in fifty ended in another state."}, "notes": ["The moments are spins alone, and a site's is that within a sphere whose radius is about 0.4 of its atom's shortest bond.", "A label such as Mn2 counts that element's sites, in the structure's order.", "Moments that are too large can reverse the polarisation's sign, as they do in iron.", "r²SCAN puts the magnetic metals Cr, Fe and Co too low in energy beside many of their compounds, so one that has been made can seem unstable, most of all where that element is among its competing phases.", "In our tests r²SCAN made most magnetic metals' net moments too large, a few by over half. A weak moment can be several times too large, and even a large one may not be real."], "caution": "Some of these results are doubtful; see the notes after them.", "values": {"magnetic_order": "ferrimagnetic", "kind_of_order_is_decided_in_this_method": true, "net_moment_μB_per_formula_unit": 2.2, "magnetisation_T": 0.48, "site_moments_μB": {"Mn2": 3.53, "Mn1": -3.75, "Fe": 2.48, "Rh": 0.05, "Ga2": -0.1}, "spin_polarisation_at_fermi_level_percent": -59, "list_of_orders_from_another_structure_or_filling": [{"order": "spins opposed in half of the Fe–Mn pairs at 2.58 Å and half of the Fe–Fe pairs at 4.22 Å", "energy_meV_per_magnetic_atom": -115}, {"order": "spins opposed in 1/4 of the Fe–Mn pairs at 2.58 Å and half of the Fe–Fe pairs at 4.22 Å", "energy_meV_per_magnetic_atom": -101}, {"order": "spins opposed in half of the Fe–Mn pairs at 2.58 Å and 2/3 of the Fe–Fe pairs at 4.22 Å", "energy_meV_per_magnetic_atom": -99}, {"order": "the ground state's order (spins opposed in half of the Fe–Mn pairs at 2.58 Å and none of the Fe–Fe pairs at 4.22 Å)", "energy_meV_per_magnetic_atom": -78}, {"order": "Fe opposed to Mn (spins opposed in all of the Fe–Mn pairs at 2.58 Å and none of the Fe–Fe pairs at 4.22 Å)", "energy_meV_per_magnetic_atom": -0.3}, {"order": "parallel spins", "energy_meV_per_magnetic_atom": 0}]}, "structure": {"cell": {"a": 3.979, "c": 6.704}, "sites": [["Mn", "1a", 0, 0, 0], ["Mn", "1c", 0.5, 0.5, 0.5], ["Fe", "2g", 0, 0.5, 0.2445], ["Rh", "2g", 0, 0.5, 0.7461], ["Ga", "1b", 0.5, 0.5, 0], ["Ga", "1d", 0, 0, 0.5]], "relaxed_in": "r²SCAN", "starting_structure": "a calculated one from the Alexandria database"}, "ground_state": {"method": "r²SCAN", "program": "dft", "energy_above_hull_meV_per_atom": 104}, "notes_on_the_results": {"notes": ["By their coarse meshes of k-points, the list's energies can be several meV off.", "The runs in the list of orders had another structure, spin state or filling of the orbitals than the ground state, so their energies don't measure the coupling of its spins.", "The polarisation is averaged over about 0.1 eV, and is negative since it favours the minority spin.", "The crystal's structure is within 0.1 Å of space group I-4m2.", "The crystal's relaxation began in space group F-43m with 4 atoms in the primitive cell, and didn't keep that symmetry.", "Spins are opposed in all of the Fe–Mn1 pairs at 2.58 Å and in none of the Fe–Mn2 pairs at 2.63 Å.", "This is the lowest state found from 13 collinear starts. The list's distances and energies, per Mn or Fe atom, are from rougher runs with fewer k-points, on the structure to which parallel spins first relaxed. With the two compared states relaxed and with the full k-points, this state lies 65 meV per Mn or Fe atom below parallel spins. The order that is lowest in the list ends 16.0 meV per Mn or Fe atom above this one. The list leaves out further states, from −95 up.", "Parallel spins gain 69 meV per Mn or Fe atom by a distortion that changes the crystal's symmetry, to which an opposed order led, and the comparison allows for that."]}}